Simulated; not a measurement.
{"formula": "Sc5Ni2Ru", "space_group": "I4/mcm", "property": "orbital make-up of the electronic states", "method": {"name": "r²SCAN, with Löwdin's projections of the states", "program": "our DFT code", "known_error": "In our tests on 61 crystals, our DFT code and VASP agreed within 0.05 eV on a centre and 1 point on a share nine times in ten, but another choice of orbitals often changes a share by 10 to 60% of itself, and typically moves a centre by 0.1 eV, or by 0.3 for an early metal's d and 0.7 for a metal's p."}, "notes": ["Our DFT code projects the states on free atoms' orbitals, made orthogonal by Löwdin's method, and our own script averages over energy, so counts and shares are approximate.", "A shell's centre is the mean energy of the middle 80% of its filled states, over all its element's atoms, and its marks are the means around their 10% and 90% points. Its count includes its share of the bonds, so a formally empty shell has one too.", "Energies are from the Fermi level, and states are counted down to −12 eV, or −17 for Sc 3d. A shell may have gaps between its marks, so its centre is a mean and needn't be a level. Weight in a distant band can pull a mark far out, and the centre too.", "Densities of states are of both spins, and are converged to about 5%, except beside narrow peaks and in dips. Those at the Fermi level are averaged over about 0.1 eV, so beside a steep edge they take in its tail.", "The rest of the states lies in shells that aren't named, such as most elements' outer s, or in no orbital, as between the atoms. Most metals' empty p shells aren't projected on, so their neighbours' counts and shares take in part of that weight.", "The d shell of Sc is wide enough to take in part of the neighbours' states, so its weight in the filled states and at the Fermi level can be too high."], "values": {"filled_shells": {"Sc 3d": {"electrons_per_atom": 1.8, "centre_eV": -1.79, "lower_mark_eV": -3.2, "upper_mark_eV": -0.2}, "Ni 3d": {"electrons_per_atom": 8.9, "centre_eV": -2.22, "lower_mark_eV": -3.1, "upper_mark_eV": -1.3}, "Ru 4d": {"electrons_per_atom": 7.7, "centre_eV": -2.14, "lower_mark_eV": -2.9, "upper_mark_eV": -1.4}}, "states_at_the_fermi_level_per_eV_per_atom": 0.8, "mean_states_per_eV_per_atom_in_ranges_from_the_fermi_level": {"−1.5 to 0 eV": 0.69, "−0.3 to 0 eV": 0.78, "0 to 0.3 eV": 0.82, "0 to 1.5 eV": 1.14}, "shares_at_the_fermi_level_percent": {"Sc 3d": 64, "Ni 3d": 13, "Ru 4d": 3, "the rest": 21}, "states_at_the_fermi_level_per_eV_per_atom_of_its_element": {"Sc 3d": 0.82, "Ni 3d": 0.41, "Ru 4d": 0.18}}, "structure": {"cell": {"a": 6.515, "c": 13.891}, "sites": [["Sc", "4c", 0, 0, 0], ["Sc", "16l", 0.1764, 0.6764, 0.1479], ["Ni", "8h", 0.3777, 0.8777, 0], ["Ru", "4a", 0, 0, 0.25]], "relaxed_in": "r²SCAN", "starting_structure": "a calculated one from the Alexandria database"}, "ground_state": {"method": "r²SCAN", "program": "our DFT code", "energy_above_hull_meV_per_atom": 17, "magnetic_order": "none"}, "notes_on_the_results": {"notes": ["Within 1.5 eV of the Fermi level the density of states, per eV and atom and averaged over about 0.1 eV, is highest (1.52) at the lower end of that range. Within 1.5 eV of the Fermi level it is lowest (0.48) at −0.50 eV."]}, "run_times": {"this_property": ["Our DFT code, r²SCAN single point with density of states (16 atoms, 6×6×6 k-mesh, 11×11×11 k-mesh for the density of states): 36 s on 16 vCPUs (AMD EPYC)."]}}